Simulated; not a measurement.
{"formula": "Tl2HfSnS5", "space_group": "Cmc2_1", "property": "relaxed structure and formation energy", "method": {"name": "r²SCAN+rVV10", "program": "our DFT code"}, "notes": ["A learned potential took the relaxation's first steps, and DFT finished it. No distortion of lower symmetry was looked for, except any that an order of spins or orbitals brings, so the crystal may be unstable against one.", "The values with spin–orbit coupling rest on a further run, with no atom moved. All the others leave it out. In our tests on six compounds, our DFT code and VASP differed by 0.01 eV per atom on average in the coupling's effect on the formation energy.", "The hull is built from a list of measured and predicted phases of these elements, in the same method. Most of those were relaxed by a learned potential and then loosely by DFT, which in a few left the potential's cell as it was.", "In our tests the cohesive energies of 22 transition metals missed by 0.4 eV per atom on average, and a compound carries its elements' errors in proportion.", "Without spin–orbit coupling, which lowers free atoms of Tl, Pb, Bi and Po, the cohesive energy is too high.", "A label such as Tl1 counts that element's sites, in the structure's order.", "Our list of phases has no other structure of this formula, so none was compared.", "Without spin–orbit coupling, a narrow gap in r²SCAN+rVV10 of a compound of Sb, Te, Hg or Tl can be too wide as well as too narrow."], "structure": {"cell": {"a": 3.766, "b": 17.974, "c": 13.831}, "sites": [["Tl", "4a", 0, 0.1252, 0], ["Tl", "4a", 0, 0.1403, 0.3512], ["Hf", "4a", 0, 0.2154, 0.6442], ["Sn", "4a", 0, 0.447, 0.2497], ["S", "4a", 0, 0.0482, 0.6356], ["S", "4a", 0, 0.2974, 0.0273], ["S", "4a", 0, 0.3122, 0.2766], ["S", "4a", 0, 0.3444, 0.6663], ["S", "4a", 0, 0.4902, 0.8947]], "relaxed_in": "r²SCAN+rVV10", "before_relaxation": {"source": "a calculated one from the Alexandria database", "space_group": "Cmc2_1", "cell": {"a": 3.807, "b": 18.547, "c": 14.345}, "sites": [["Tl", "4a", 0, 0.1268, 0], ["Tl", "4a", 0, 0.1348, 0.3407], ["Hf", "4a", 0, 0.217, 0.6331], ["Sn", "4a", 0, 0.4387, 0.2399], ["S", "4a", 0, 0.0567, 0.6287], ["S", "4a", 0, 0.2943, 0.0199], ["S", "4a", 0, 0.3073, 0.2618], ["S", "4a", 0, 0.3423, 0.659], ["S", "4a", 0, 0.495, 0.8767]]}}, "values": {"formation_energy_eV_per_atom": -0.898, "energy_above_hull_meV_per_atom": 59, "cohesive_energy_eV_per_atom": 4.26, "band_gap_eV": 0.95, "gap_is_direct": true, "least_direct_gap_eV": 0.95, "density_g_per_cm3": 6.15, "volume_Å3_per_atom": 26.01, "magnetic_order": "none", "formation_energy_with_spin_orbit_eV_per_atom": -0.861, "band_gap_with_spin_orbit_eV": 0.93, "least_direct_gap_with_spin_orbit_eV": 0.93, "dimensions_of_bonding": 3, "is_polar": true, "nearest_neighbours_Å": {"Sn–S": 2.3, "Hf–S": 2.34, "Tl–S": 3.02}, "neighbours": {"Tl1": "6 S at 3.02 to 3.64 Å and 2 Tl at 3.77 Å [2 more S at 3.79 Å]", "Tl2": "7 S at 3.07 to 3.28 Å", "Hf": "6 S (5 at 2.34 to 2.67 and 1 at 3.01 Å) [HfS₆ octahedron, uneven bonds, angles 81 to 100°]", "Sn": "4 S (1 at 2.30, 1 at 2.45 and 2 at 2.46 Å) [SnS₄, with angles of 98, 100, 111 and 123°]", "S1": "2 Sn at 2.46 Å (100° apart) and 1 Hf at 3.01 Å", "S2": "2 Hf at 2.49 Å (98° apart) and 3 Tl (1 at 3.12 and 2 at 3.28 Å)", "S3": "1 Sn at 2.45 Å, 2 Hf at 2.67 Å and 1 Tl at 3.26 Å", "S4": "1 Hf at 2.34 Å and 4 Tl (2 at 3.02 and 2 at 3.19 Å)", "S5": "1 Sn at 2.30 Å and 4 Tl (2 at 3.07 and 2 at 3.40 Å)"}, "shortest_distances_of_other_pairs_Å": {"Hf–Hf": 3.77, "Sn–Sn": 3.77, "Hf–Sn": 3.77, "Tl–Hf": 3.97}, "lowest_mixture_of_other_formulas": [{"formula": "Tl2HfS3", "space_group": "P2_1/m", "share_of_atoms": 0.667, "formation_energy_eV_per_atom": -1.174, "structure_is_by_analogy": true}, {"formula": "SnS2", "space_group": "P-3m1", "share_of_atoms": 0.333, "formation_energy_eV_per_atom": -0.521, "structure_is_from": "the Materials Project"}], "energy_above_that_mixture_meV_per_atom": 59}, "notes_on_the_results": {"notes": ["Through its 6 S, Tl1 shares edges with 4 Tl and 2 Hf, and corners with 6 Tl (Tl–S–Tl 104 to 166°), 1 Hf and 4 Sn. Through its 7 S, Tl2 shares faces with 2 Tl, edges with 2 Tl and 3 Hf, and corners with 6 Tl, 2 Hf and 3 Sn. Through its 6 S, Hf shares edges with 5 Tl, 2 Hf and 2 Sn, and corners with 3 Tl. Through its 4 S, Sn shares edges with 2 Hf, and corners with 7 Tl and 2 Sn (Sn–S–Sn 100°).", "The formation energy is relative to hcp Tl, hcp Hf, grey Sn and orthorhombic S₈.", "No moments survive from a start with parallel spins.", "The band gap is direct, at the zone-boundary point k = (0, 1, 0). Here k is in the reciprocal axes of the conventional cell."], "on_the_method": {"known_error": "On compounds with a large volume per atom in our tests, it missed measured formation enthalpies by 0.06 eV per atom and volumes by 1.7% on average. Its competing phases and elements may have used any of our builds. Put on one zero, their energies agreed within 0.13 meV per atom in nine of ten, but about one magnetic run in fifty ended in another state."}}, "run_times": {"relaxation_and_ground_state": ["The learned potential PET-MAD, first guess at the structure, which DFT may not use (18 atoms): 13 s on 4 vCPUs (AMD EPYC).", "Our DFT code, r²SCAN+rVV10 single point, 2 runs (18 atoms): 29 s (40 k-points) and 59 s (20 k-points, spin-polarised) on 4 vCPUs (Intel Xeon).", "Our DFT code, r²SCAN+rVV10 relaxation, 3 runs (18 atoms): from 27 s (120 k-points, 2 steps) to 46 s (81 k-points, 5 steps) on 16 vCPUs (Intel Xeon), summing to 1.9 min.", "Our DFT code, r²SCAN+rVV10 single point with band energies, 2 runs (18 atoms, 81 k-points): 24 s (bands at 4 k-points) and 45 s (bands at 69 k-points) on 16 vCPUs (Intel Xeon).", "Our DFT code, r²SCAN+rVV10+SOC single point with band energies (18 atoms, 40 k-points, bands at 8 k-points): 82 s on 16 vCPUs (Intel Xeon).", "Together these used 77 vCPU-minutes."]}}